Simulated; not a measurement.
{"film": "amorphous GeS₂", "guest": "Mg", "charge": "0", "method": "Plane-wave PAW DFT in our DFT code, at Γ, in fixed periodic cells with one added atom of the guest. Many starts were proposed by a learned potential, and r²SCAN found every structure here, with a cutoff of 330 eV, coarse grids and a held total spin. Energies are single points at those structures, with a free spin and the program's search for lower electronic states, in r²SCAN, r²SCAN+rVV10 and PBEsol at 570 eV, and in HSE06 and DD-PBE0 at 510 eV. (The cutoffs are smooth, and the program's warnings quote their upper ends, 10% higher.) Another method may prefer another site, spin or path than r²SCAN's. DD-PBE0 is PBE0 with 1/ε∞ of exact exchange, here 0.23. A full shell with a wide gap was tested for a magnetic state only in r²SCAN. There is no spin–orbit coupling, and no thermal or zero-point term. A cell's highest filled and lowest empty Kohn–Sham levels are given where they lie at the guest, shifted for its images, which can put them outside the gap.", "cells": "The film is modelled by 6 periodic cells, with no surface, which were chosen from 10 for a low energy and a wide gap. First a learned NEP potential quenched them from the melt at a median rate of about 0.5 K/ps under 0.3 GPa, and the learned PET-MAD-S 1.6 annealed those. r²SCAN, in an earlier build of our DFT code, then aged each by keeping whichever of over 100 local disturbances lowered it, and r²SCAN+rVV10 relaxed it to zero stress. This record uses 2 of them. ", "check_against_measurements": "This film and charge haven't been checked. In the method's main check, which it missed, singly charged ions' barriers in SiO₂ and As₂Se₃ were about a quarter too low. Six looser comparisons were from 56% too low to 31% too high, and four disputed or doubtful measurements were missed by factors of 2 to 9.", "known_errors": "Cells' barriers scatter by a median 21% of their mean. A missed chain leaves a barrier too high, and a missed site too low. Searched twice as hard from another seed, 11 barriers under 2.8 eV moved by a mean of 7% (37% at worst). Higher ones are usually too high: 11 moved by a mean of 12% (39% at worst), mostly downwards. The RPA, at r²SCAN's structures, differed from 113 full shells' barriers by a mean of 4%, and VASP's r²SCAN from 14 barriers by 1%. In cells four times as large, 9 barriers at charge +1 moved by a mean of 1.4%, and 3 other saddles weren't found again. Real films have rarer and deeper traps, and other defects, than a few small cells do.", "film_alone": {"atoms_in_a_cell": {"Ge": 34, "S": 68}, "density_g_per_cm3": 2.77, "r²SCAN_permittivity_at_Γ_as_a_median_of_three_cells": {"static": 6.29, "optical": 4.33}, "flaws_summed_over_these_cells": {"Ge with 2 bonds": 3, "Ge with 3 bonds": 2}}, "definitions": "A cell's barrier is the highest top on the lowest chain of hops found that takes the guest from its lowest site to a site at least 10 Å away, and counts from the lowest site. The search, in r²SCAN, pulled the guest from the low sites in many directions, ran elastic bands between some of them, converged the saddles that mattered, and relaxed to both sides of each. The other methods were run only at the first site and r²SCAN's one or two highest tops, so they can miss their own highest. It's that atom's own barrier, with no field and no other defect. The charge is the whole cell's, and the barrier has no correction for its images. The film's strain energy is that of its atoms as they stand, with the guest taken away, over the untouched film. Its lasting change compares the last site with the first, each emptied and relaxed. Two of the film's atoms count as bonded up to 0.33 Å over their covalent radii's sum, unless both are Si, Ge, B or P and they share two or more N, O or C neighbours. A bond is listed as broken or made only if their distance also changes by over 0.5 Å, and a metal's contacts with metals, Si or Ge aren't listed.", "this_charge's_mean_energy_over_the_stablest_at_mid-gap_eV": {"r²SCAN": 0.0, "HSE06": 0.0}, "mean_barrier_eV": {"r²SCAN": 1.77, "r²SCAN+rVV10": 1.75, "PBEsol": 1.65, "HSE06": 1.89, "DD-PBE0": 1.89}, "methods_spread_percent_of_r²SCAN's": 14, "methods_agree_on_the_cells'_order": true, "rates": {"about": "log₁₀ of the rate a second of such a move, from each method's mean barrier, with an assumed prefactor of 10¹³ a second, no field, and the film and the charge unchanged. An error of 0.2 eV is 1.5 powers of ten at 400 °C.", "100 °C": {"r²SCAN": -10.9, "r²SCAN+rVV10": -10.6, "PBEsol": -9.3, "HSE06": -12.5, "DD-PBE0": -12.5, "r²SCAN's_slowest_and_fastest_cells": [-14.1, -7.6]}, "400 °C": {"r²SCAN": -0.3, "r²SCAN+rVV10": -0.1, "PBEsol": 0.6, "HSE06": -1.2, "DD-PBE0": -1.2, "r²SCAN's_slowest_and_fastest_cells": [-2.0, 1.6]}}, "by_cell": {"cell 1": {"search": "158 pulls and 7 bands met 137 sites and 15 converged saddles, in 8,295 force calls, of which the last 3,853 gained little or nothing.", "barrier_eV": {"r²SCAN": 2.01, "r²SCAN+rVV10": 2.0, "PBEsol": 1.91, "HSE06": 2.12, "DD-PBE0": 2.12}, "r²SCAN": {"lowest_site": {"film's_bonds_changed": {"broken": {"Ge–S": 1}}, "neighbours_Å": "S 2.46, S 2.54, S 2.60, S 2.69, S 2.70", "guest's_Bader_charge_e": 1.69, "cell's_moment_μB": 0, "film's_strain_energy_eV": 2.2, "atoms_within_3.6_Å_of_the_guest_xyz": "S 1.05 -1.89 1.18; S 1.50 -0.48 -1.99; S -1.81 1.23 1.40; S 1.46 2.25 0.27; S -2.12 -1.66 -0.24; Ge -2.66 -0.83 1.75; Ge 2.57 -2.19 -0.57; Ge -0.58 -3.38 0.32"}, "highest_top": {"distance_from_the_lowest_site_Å": 8.6, "film's_bonds_changed_since_then": {"broken": {"Ge–S": 1}, "made": {"Ge–S": 1}}, "neighbours_Å": "S 2.51, S 2.54, S 2.58, S 2.76", "guest's_Bader_charge_e": 1.71, "cell's_moment_μB": 0, "film's_strain_energy_eV": 2.21, "atoms_within_3.6_Å_of_the_guest_xyz": "S 0.81 0.63 2.28; S -2.08 -1.45 0.10; S 1.13 2.29 -0.29; S -0.47 -0.45 -2.68; Ge -1.09 -2.36 -1.68; S 0.85 -2.97 -0.80; Ge 0.84 2.88 1.90; Ge -0.11 -2.18 2.86"}, "hops": [{"top_eV": 1.15, "neighbours_at_the_top_Å": "S 2.42, S 2.44, S 2.52, S 2.85", "next_site_eV": 0.84, "neighbours_there_Å": "S 2.43, S 2.44, S 2.49, S 2.55", "guest_moves_Å": 2.9, "film's_largest_move_Å": 1.1, "lesser_sites_passed": 1}, {"top_eV": 1.65, "neighbours_at_the_top_Å": "S 2.40, S 2.44, S 2.45, Ge 2.81", "next_site_eV": 1.25, "neighbours_there_Å": "S 2.51, S 2.56, S 2.56, Ge 2.60, S 2.73", "guest_moves_Å": 5.6, "film's_largest_move_Å": 0.5, "lesser_sites_passed": 2}, {"top_eV": 2.01, "neighbours_at_the_top_Å": "S 2.51, S 2.54, S 2.58, S 2.76", "next_site_eV": 1.56, "neighbours_there_Å": "S 2.49, S 2.56, S 2.62, S 2.62", "guest_moves_Å": 4.5, "film's_largest_move_Å": 0.4, "lesser_sites_passed": 1}], "film's_bonds_changed_at_the_end": {"broken": {"Ge–S": 1}, "made": {"Ge–S": 1}}, "lasting_change_in_the_film_eV": 0.0}}, "cell 2": {"search": "259 pulls and 6 bands met 134 sites and 29 converged saddles, in 10,778 force calls, of which the last 3,800 gained little or nothing.", "barrier_eV": {"r²SCAN": 1.53, "r²SCAN+rVV10": 1.49, "PBEsol": 1.4, "HSE06": 1.66, "DD-PBE0": 1.65}, "r²SCAN": {"lowest_site": {"film's_bonds_changed": {"broken": {"S–S": 1}, "made": {"Ge–S": 1}}, "neighbours_Å": "S 2.45, S 2.46, S 2.51, S 2.57", "guest's_Bader_charge_e": 1.68, "cell's_moment_μB": 0, "film's_strain_energy_eV": 1.6, "atoms_within_3.6_Å_of_the_guest_xyz": "S -1.13 0.38 -2.14; S 1.12 1.60 1.50; S -1.29 -1.20 1.79; S 2.27 -1.19 -0.24; Ge 2.85 1.00 0.37; S 2.48 1.98 -1.62"}, "highest_top": {"distance_from_the_lowest_site_Å": 9.4, "film's_bonds_changed_since_then": "none", "neighbours_Å": "S 2.47, S 2.52, S 2.55", "guest's_Bader_charge_e": 1.7, "cell's_moment_μB": 0, "film's_strain_energy_eV": 2.21, "atoms_within_3.6_Å_of_the_guest_xyz": "S -0.25 -2.43 0.31; S 2.08 -0.06 -1.42; S 0.24 2.37 0.90; S -1.48 -0.65 -2.67; S -2.22 0.16 2.24; S 2.07 -0.07 2.50; Ge -1.94 2.28 1.53; S -2.62 2.10 -0.59; Ge -1.80 -2.56 -1.42"}, "hops": [{"top_eV": 0.96, "neighbours_at_the_top_Å": "S 2.46, S 2.49, S 2.56", "next_site_eV": 0.48, "neighbours_there_Å": "S 2.54, S 2.60, S 2.65, S 2.67, S 2.72", "guest_moves_Å": 4.2, "film's_largest_move_Å": 0.4, "lesser_sites_passed": 2}, {"top_eV": 1.49, "neighbours_at_the_top_Å": "S 2.51, S 2.53, S 2.56, S 2.78", "next_site_eV": 1.3, "neighbours_there_Å": "S 2.43, S 2.53, S 2.54, S 2.55", "guest_moves_Å": 4.7, "film's_largest_move_Å": 0.4, "lesser_sites_passed": 3}, {"top_eV": 1.53, "neighbours_at_the_top_Å": "S 2.47, S 2.52, S 2.55", "next_site_eV": 1.36, "neighbours_there_Å": "S 2.56, S 2.59, S 2.61, S 2.63, S 2.67", "guest_moves_Å": 3.9, "film's_largest_move_Å": 0.4, "lesser_sites_passed": 2}], "film's_bonds_changed_at_the_end": "none", "lasting_change_in_the_film_eV": 0.0}}}, "doubts": ["Some of these results are doubtful; see the notes after them."], "notes_on_the_results": {"doubts": ["At the lowest site in cell 1, the guest binds to or undoes a flaw of the cell's own (Ge with 2 bonds), which may hold some of the charge, and may be rarer in a real film.", "At the lowest site in cell 2, the guest binds to or undoes a flaw of the cell's own (Ge with 3 bonds), which may hold some of the charge, and may be rarer in a real film."]}, "run_times": ["further relaxations at one charge, in r²SCAN at the searches' cutoff, in our DFT code, 2 runs (103 atoms): 95 to 101 s each on one H100.", "a stretch of the search for hops, in r²SCAN at the searches' cutoff, in our DFT code, 2 runs (103 atoms): 1,165 to 1,317 s each on one H100.", "single points in r²SCAN, with the search for lower states, in our DFT code, 6 runs (102 to 103 atoms): 263 to 1,400 s each on 8 vCPUs (AMD EPYC 9755).", "single points in r²SCAN, then r²SCAN+rVV10, then PBEsol, with the search for lower states, in our DFT code, 5 runs (103 atoms): 193 to 274 s each on 8 vCPUs (AMD EPYC 9755).", "single points in HSE06, then DD-PBE0, with the search for lower states, in our DFT code, 5 runs (103 atoms): 17 to 34 s each on one H100.", "relaxations of the film with the guest taken out, in r²SCAN at the searches' cutoff, in our DFT code, 2 runs (102 atoms): 649 to 816 s each on 4 vCPUs (AMD EPYC 9755)."]}